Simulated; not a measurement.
{"formula": "HfZr2FeRh2Al3", "space_group": "Amm2", "property": "magnetic moments under pressure", "method": {"name": "r²SCAN, from cells of slightly less and more volume with the shape and atoms relaxed, at 0 K", "program": "dft", "known_error": "In our tests of r²SCAN on three strongly magnetic metals, the net moment's fall with pressure was within 12% of the measured one in two of them, but three times too small in YFe₂, and in 29 crystals whose d ln m/d ln V was 1 or more, another meta-GGA found no magnetic order in half, and typically differed by a factor of two in the rest."}, "notes": ["The values leave out spin–orbit coupling.", "The remaining notes are on the crystal's structure and ground state.", "r²SCAN puts the magnetic metals Cr, Fe and Co too low in energy beside many of their compounds, so one that has been made can seem unstable, most of all where that element is among its competing phases.", "r²SCAN can give a metal moments that are too large, or that the real one lacks, and can choose the wrong order."], "caution": "The crystal's structure or ground state is in some doubt; see the notes after the results.", "structure": {"cell": {"a": 3.396, "b": 12.358, "c": 7.171}, "sites": [["Hf", "2a", 0, 0, 0], ["Zr", "4d", 0, 0.2002, 0.4012], ["Fe", "2a", 0, 0, 0.601], ["Rh", "4e", 0.5, 0.1652, 0.1007], ["Al", "2b", 0.5, 0, 0.3449], ["Al", "4e", 0.5, 0.1271, 0.7299]], "relaxed_in": "r²SCAN", "starting_structure": "a calculated one from the Open Quantum Materials Database"}, "values": {"log_moment_slope_with_log_volume": 2.36, "hydrostatic_bulk_modulus_GPa": 145}, "ground_state": {"method": "r²SCAN", "program": "dft", "energy_above_hull_meV_per_atom": 66, "magnetic_order": "antiferromagnetic"}, "notes_on_the_results": {"notes": ["With 2% less and more volume (steps of 0.02 in ln V), and the shape and atoms relaxed, in the same magnetic order, the pressure changes by +3.02 and −2.77 GPa, which is a bulk modulus of 145 GPa. Each 1% of volume changes a by 0.38%, b by 0.30% and c by 0.32%.", "The integral of the spin density's size, which is 0.32 μB per atom, changes by −4.81% when squeezed and by +4.61% when stretched, so d ln m/d ln V is 2.36.", "The remaining notes are on the crystal's structure and ground state.", "In its magnetic order, a distortion shifts atoms by up to 0.09 Å, which is averaged out in the structure that is given."]}, "run_times": {"this_property": ["r²SCAN relaxation in a fixed cell, 8 runs (36 atoms, 160 k-points, spin-polarised): from 93 s (1 step) to 13 min (4 steps) on 16 vCPUs, summing to 38 min."]}}